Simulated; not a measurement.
{"formula": "SrSc2S4", "space_group": "Pnma", "property": "point defect", "of": {"defect": "Sm on Sr's site"}, "method": {"name": "r²SCAN supercell at one k-point, searched from several starting structures in PBEsol, corrected for its size, and set against HSE06's band edges, with the 4f electrons of Sm held in the core, as many as Sm³⁺ has", "program": "VASP 6.6.1, with our DFT code for the band edges and the permittivity, and pydefect 0.10.1 for the correction", "known_error": "This sort of defect wasn't checked systematically, but donors' levels deeper than 0.1 eV were 0.4 eV from measured ones on average, and anion vacancies' 0.6 eV; any level at which the 4f shell of Sm gains or loses an electron is missing, and so is any charge that needs one; formation energies were 0.5 eV off for Schottky and Frenkel pairs, nearly all in halides, and a like calculation of neutral oxygen vacancies was 0.8 eV off."}, "notes": ["Charges from +1 to −1 were calculated, in a supercell of 84 atoms whose images lie 11.4 Å apart. There, at one mean-value k-point, away from Γ, VASP relaxed ten defect structures with PBEsol, and then, with r²SCAN, the best at each charge that the defect held. A relaxation stops, often at its first step in the second functional, once it is predicted to gain under 4 meV more in the first or 8 meV in the second, and that gain is counted. One that runs out of steps may have up to 50 meV left. The size correction (after Kumagai and Oba) uses a static permittivity of 15.1 to 18.8 by axis.", "The competing phases have Sm only as trivalent, so a real phase with another valence could raise the defect's least cost.", "Only the nearest neighbours are listed, so longer bonds may be left out.", "The remaining notes are on the crystal's structure and ground state.", "The gap in r²SCAN is typically 20 to 30% too narrow, by our tests."], "caution": "Some of these results are doubtful; see the notes after them.", "values": {"host_band_gap_eV": 2.33, "stable_charges": [1, 0], "transition_levels": [{"charges": "+1/0", "above_valence_band_eV": 2.3, "below_conduction_band_eV": 0.03, "kind": "shallow donor"}], "formation_energy_with_fermi_level_at_valence_band_top_eV": {"+1": -1.92, "0": 0.38}, "formation_energy_with_fermi_level_in_mid_gap_eV": -0.76, "growth_for_these_energies": {"favours_the_defect": "most", "chemical_potentials_from_elements_at_0_K_eV": {"Sm": -2.21, "Sr": -2.39}, "in_equilibrium_with": ["solid Sc₅S₆ from Alexandria", "solid Sm₃ScS₆ (structure by analogy)"]}}, "structure": {"cell": {"a": 11.692, "b": 3.793, "c": 13.707}, "sites": [["Sr", "4c", 0.2392, 0.25, 0.1661], ["Sc", "4c", 0.0598, 0.25, 0.3903], ["Sc", "4c", 0.0811, 0.25, 0.9014], ["S", "4c", 0.0863, 0.25, 0.5747], ["S", "4c", 0.2964, 0.25, 0.8398], ["S", "4c", 0.3777, 0.25, 0.5269], ["S", "4c", 0.4721, 0.25, 0.2844]], "relaxed_in": "r²SCAN", "starting_structure": "a measured one from the Crystallography Open Database"}, "ground_state": {"method": "r²SCAN", "program": "our DFT code", "energy_above_hull_meV_per_atom": 0, "magnetic_order": "none"}, "notes_on_the_results": {"notes": ["Aligned by the mean electrostatic potential, HSE06's valence-band top lies 0.34 eV below r²SCAN's, and its conduction-band bottom 0.26 eV above r²SCAN's, whose gap is 1.73 eV with the supercell's settings. Unless it is said below, a deep level stays put while those edges move, so its depth changes by that edge's shift.", "The level (+1/0) is shallow: no deeper state of its electron was found by a search that began in PBEsol, and a hydrogen-like model with a calculated band mass of 0.64 free-electron masses binds it by roughly 0.031 eV.", "At a charge of +1, it has 8 S at 2.92 to 3.09 Å, where Sr had 8 S at 3.02 to 3.19 Å.", "The 4f electrons of Sm are held in the core, so any band edge, level or trapping that they would bring is left out. At a charge of −1 the extra electrons spread widely from each of the search's usual starting structures that settled in PBEsol, whose conduction band lies too low. So four distorted starting structures were relaxed again at a k-point where that band lies 0.40 eV higher. None gave a settled structure with those electrons localised in the gap. A DX centre isn't ruled out.", "With the Fermi level less than 1.92 eV above the valence-band top its energy is below zero, so it would form until it had pushed the Fermi level back."]}, "run_times": {"this_property": ["Our DFT code, r²SCAN single point (28 atoms, 20 k-points): 49 s on 4 vCPUs (Intel Xeon Platinum 8259CL).", "Our DFT code, HSE06 single point with band energies (28 atoms, 24 k-points, bands at 2 k-points): 4.1 min on 32 vCPUs (AMD EPYC).", "Our DFT code, r²SCAN single point with band energies (28 atoms, 48 k-points, bands at 4 k-points): 11 s on 16 vCPUs (AMD EPYC).", "Our DFT code, r²SCAN DFPT Γ-point phonons, permittivity and Born charges with their ground state (28 atoms, 24 k-points, further k-points of its own for the field's response): 2.6 min on 16 vCPUs (AMD EPYC).", "pydefect, finite-size charge corrections, 10 runs: 2 to 3 s each on 4 vCPUs, summing to 21 s.", "Its runs, timed or not, include those on the perfect crystal, and any on an element, but not those behind its hull of competing phases."]}}